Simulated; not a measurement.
{"formula": "Ba2TiSnO6", "space_group": "Fm-3m", "property": "point defect", "of": {"defect": "La on Ba's site"}, "method": {"name": "r²SCAN supercell at one k-point, searched from several starting structures in PBEsol, relaxed in VASP, given its energies by single points in our DFT code, corrected for its size, and set against HSE06's band edges", "program": "VASP 6.6.1 for the supercells' structures, with our DFT code for their energies, our DFT code for the band edges and the permittivity, and pydefect 0.10.1 for the correction", "known_error": "Twenty donors' levels were 0.15 eV from measured ones on average, but the seven deeper than 0.1 eV were 0.4 off and the worst 1.4; formation energies were 0.5 eV off for Schottky and Frenkel pairs, nearly all in halides, and a like calculation of neutral oxygen vacancies was 0.8 eV off. All those tests but the oxygen vacancies' had VASP's energies for the supercells, and not our DFT code's. The cells weren't relaxed again in our DFT code, which would usually change the energies only slightly. A capture's relaxation and emission peak are more sensitive to that."}, "notes": ["Charges from +1 to −1 were calculated, in a supercell of 60 atoms whose images lie 9.9 Å apart. There, at one mean-value k-point, away from Γ, VASP relaxed eleven defect structures with PBEsol, and then, with r²SCAN, the best at each charge that the defect held. A relaxation stops, often at its first step in the second functional, once it is predicted to gain under 4 meV more in the first or 8 meV in the second, and that gain is counted. One that runs out of steps may have up to 50 meV left. The size correction (after Kumagai and Oba) uses a static permittivity of 30.", "Only the nearest neighbours are listed, so longer bonds may be left out. In such a compound of Ti, HSE06's gap may be too wide as well as too narrow, and the levels' depths err with it. The edges' error also passes into the formation energies of charged states, and of those with a shallow or localised carrier.", "The remaining notes are on the crystal's structure and ground state.", "In a wide-gap oxide of Ti, V, Nb, Ta, Mo or W, the gap in r²SCAN is typically 0 to 15% below the measured edge of absorption, by our tests."], "caution": "Some of these results are doubtful; see the notes after them.", "structure": {"cell": {"a": 8.124}, "sites": [["Ba", "8c", 0.25, 0.25, 0.25], ["Ti", "4a", 0, 0, 0], ["Sn", "4b", 0.5, 0.5, 0.5], ["O", "24e", 0.2441, 0, 0]], "relaxed_in": "r²SCAN", "starting_structure": "a calculated one from the Alexandria database"}, "values": {"host_band_gap_eV": 4.48, "stable_charges": [1, 0], "further_charges_may_be_stable": true, "transition_levels": [{"charges": "+1/0", "above_valence_band_eV": 3.75, "below_conduction_band_eV": 0.73, "kind": "electron localised at the defect"}], "formation_energy_with_fermi_level_at_valence_band_top_eV": {"+1": -2.74, "0": 1.01}, "formation_energy_with_fermi_level_in_mid_gap_eV": -0.5, "growth_for_these_energies": {"favours_the_defect": "most", "chemical_potentials_from_elements_at_0_K_eV": {"La": -4.59, "Ba": -3.02}, "in_equilibrium_with": ["elemental Sn", "solid BaTiO₃ from the Materials Project", "solid La₂Sn₂O₇ from the Materials Project", "solid La₂TiO₅ from the Materials Project"]}, "unpaired_electrons": {"+1": 0, "0": 1}, "capture_of_a_carrier": {"charge_before": 0, "captures": "hole", "zero_phonon_line_eV": 3.75, "relaxation_energy_eV": 0.82, "mean_phonon_energy_meV": 79, "huang_rhys_factor": 10.3, "classical_barrier_to_nonradiative_capture_eV": 2.61, "emission_peak_if_radiative_eV": 2.93, "emission_width_at_300_K_eV": 0.63}}, "ground_state": {"method": "r²SCAN", "program": "our DFT code", "energy_above_hull_meV_per_atom": 0, "magnetic_order": "none"}, "notes_on_the_results": {"notes": ["Aligned by the mean electrostatic potential, HSE06's valence-band top lies 0.78 eV below r²SCAN's, and its conduction-band bottom 0.34 eV above r²SCAN's, whose gap is 3.37 eV with the supercell's settings. These values leave out spin–orbit coupling, which hardly changes the ground state's gap. Unless it is said below, a deep level stays put while those edges move, so its depth changes by that edge's shift.", "The formation energies and levels are from single points in our DFT code with r²SCAN, at the same k-point, on the structures that VASP relaxed: the perfect cell's and the defect's at charges of +1 and −1, and also as the trapped electron distorts it. The elements' energies are our DFT code's too, as the chemical potentials are. The structures, the spins, the orbitals that decide which states count and the relaxation that follows a capture are VASP's. So are r²SCAN's own gap and band edges above, and the energy by which the perfect crystal traps a carrier, which therefore compares only roughly with the energies here.", "At the level (+1/0) the electron is localised on a single Ti (one with 6 O neighbours). Its energy is taken from the orbital that it fills, in the distorted cell with that orbital empty, since r²SCAN would spread it out, and moves with the conduction-band bottom from r²SCAN to HSE06. It isn't known whether the defect can turn negative, since no starting structure put a second electron into the first one's distortion.", "At a charge of +1, it has 12 O at 2.76 to 2.79 Å, where Ba had 12 O at 2.87 Å. At a charge of 0 the defect has the localised electron. 86% of its orbital is on one Ti. The Ti's 6 bonds to O, of 1.97 to 2.00 Å, lengthen by between 0.02 and 0.09 Å.", "At a charge of 0 the defect can capture a hole from the valence-band top, which frees 3.75 eV. The atoms then move, by 1.7 amu^½ Å in mass-weighted distance, and give 0.82 eV to phonons, so the emission peaks at 2.93 eV. Of that relaxation, 0.35 eV is the correction for the cell's size, mostly for the ions' polarisation beyond it. The motion and its forces are only those within the cell. By the forces that set off that motion, the phonons' mean energy is 79 meV, and so the Huang–Rhys factor is 10. That makes the band 0.60 eV wide at half its height in the cold, and 0.63 eV at 300 K. The two states' parabolas cross 2.6 eV up, which is the classical barrier to capture without light. Any error in HSE06's gap passes into these energies. Stiff modes rule the phonons' mean energy, so the Huang–Rhys factor is a lower bound. The hole is taken from its band's edge, though by this method it first traps itself in this crystal, by 0.24 eV, which would lower the zero-phonon line by as much. In our tests in GaN, this method's emission peaks were 0.15 to 0.9 eV too low.", "Where La has a partly filled d or f shell, its levels are less sure, since r²SCAN misplaces such a shell. At a charge of −1 the extra electrons spread widely from each of the search's usual starting structures that settled in PBEsol, whose conduction band lies too low. A DX centre isn't ruled out.", "By this method an electron also traps itself in the perfect crystal, by 0.59 eV, so no more than the rest of its depth binds it to the defect.", "O₂ is taken as no richer than at 1000 K and 1 bar, and all else is at 0 K. With the Fermi level less than 2.74 eV above the valence-band top its energy is below zero, so it would form until it had pushed the Fermi level back."]}, "run_times": {"this_property": ["Our DFT code, HSE06 single point (10 atoms, 4×4×4 k-mesh): 8 s on 16 vCPUs (AMD EPYC).", "Our DFT code, r²SCAN single point with band energies (10 atoms, 5×5×5 k-mesh, bands at 4 k-points): 8 s on 4 vCPUs (Intel Xeon).", "Our DFT code, r²SCAN DFPT Γ-point phonons, permittivity and Born charges with their ground state (10 atoms, 4×4×4 k-mesh, further k-points of its own for the field's response): 24 s on 4 vCPUs (AMD EPYC).", "pydefect, finite-size charge corrections, 15 runs: 1 to 3 s each on 4 vCPUs, summing to 28 s.", "Our DFT code, r²SCAN single point, 4 runs (60 atoms, 1 k-point): from 5 s to 46 s (charged cell) on 4 vCPUs (Intel Xeon), summing to 2.2 min.", "Our DFT code, r²SCAN single point with band energies (10 atoms, 5×5×5 k-mesh, bands at 16 k-points): 13 s on 4 vCPUs (Intel Xeon).", "Its runs, timed or not, include those on the perfect crystal, and any on an element, but not those behind its hull of competing phases."]}}